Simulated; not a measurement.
{"formula": "ZrNiIrSn", "space_group": "F-43m", "property": "Mössbauer parameters", "of": {"nucleus": "119Sn"}, "method": {"name": "r²SCAN", "program": "dft", "known_error": "In our tests its isomer shifts missed 27 measured ones by 0.12 mm/s on average, and its splittings were typically a quarter off, and too large for tin(II)."}, "notes": ["The parameters are for atoms at rest. Velocities are for the γ ray of 23.87 keV.", "The isomer shift is against CaSnO₃ or SnO₂, from the density at the nucleus by a straight line that is fitted to the measured shifts of 27 sites. How well it ranks similar crystals hasn't been tested.", "The values leave out spin–orbit coupling."], "structure": {"cell": {"a": 6.422}, "sites": [["Zr", "4a", 0, 0, 0], ["Ni", "4c", 0.25, 0.25, 0.25], ["Ir", "4d", 0.75, 0.75, 0.75], ["Sn", "4b", 0.5, 0.5, 0.5]], "relaxed_in": "r²SCAN", "starting_structure": "a calculated one from the Alexandria database"}, "values": {"sites": {"Sn": {"isomer_shift_mm_per_s": 1.22, "quadrupole_splitting_mm_per_s": 0}}}, "ground_state": {"method": "r²SCAN", "program": "dft", "energy_above_hull_meV_per_atom": 135, "magnetic_order": "none"}, "notes_on_the_results": {"notes": ["By Löwdin's projections, Sn's valence shell holds 1.33 s and 3.10 p electrons. These counts move charge from anions to cations, so they compare only between sites with like neighbours, and to about 0.03 electron. In a few test crystals an s electron was worth about +3.6 mm/s of shift, and a p electron −0.4."]}, "run_times": {"this_property": ["r²SCAN single point with electric field gradients, 2 runs (4 atoms): 40 s (18×18×18 k-mesh) and 59 s (25×25×25 k-mesh) on 4 vCPUs (Intel Xeon).", "r²SCAN single point (4 atoms, 15×15×15 k-mesh): 25 s on 4 vCPUs (Intel Xeon).", "Together these used 8.3 vCPU-minutes."]}}